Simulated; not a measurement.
{"formula": "NaYTeSe", "space_group": "R3m", "property": "effective masses", "method": {"name": "r²SCAN+rVV10 without spin–orbit coupling or phonons, as the bare bands' conductivity masses, averaged over each edge's carriers at 300 K", "program": "The DFT code and BoltzTraP2 26.3.1", "known_error": "In our tests against HSE06 with spin–orbit coupling, r²SCAN's mean masses were 8% off for the electrons of 12 semiconductors and 13% off for the holes of nine, which were mostly too light."}, "notes": ["A carrier's mass is the harmonic mean over directions.", "The distance to the next band is the least at one k-point, among the states within 0.1 eV of the edge.", "Spin–orbit coupling on its heavy atoms can change the masses markedly.", "Spin–orbit coupling splits a degenerate valence top, and can make the holes' density-of-states mass lighter.", "Coordinates of k are in the reciprocal axes of the conventional cell.", "The remaining notes are on the crystal's structure and ground state.", "The gap in r²SCAN+rVV10 is typically 20 to 30% too narrow, by our tests.", "With spin–orbit coupling a gap in r²SCAN+rVV10 is usually too narrow, so it needn't be nearer the real one than the gap without."], "structure": {"cell": {"a": 4.251, "c": 21.505}, "sites": [["Na", "3a", 0, 0, 0], ["Y", "3a", 0, 0, 0.4884], ["Te", "3a", 0, 0, 0.2401], ["Se", "3a", 0, 0, 0.7508]], "relaxed_in": "r²SCAN+rVV10", "starting_structure": "a calculated one from the Alexandria database"}, "values": {"electron_mass_mₑ": 0.5, "electron_masses_by_direction_mₑ": {"in the ab plane": 0.45, "along c": 0.68}, "electron_density_of_states_mass_mₑ": 1.4, "effective_density_of_conduction_states_at_300_K_per_cm3": 4e+19, "conduction_bottom_at": "zone-boundary point k = (0, 0.5, 1)", "distance_to_the_next_conduction_band_eV": 2.08, "hole_mass_mₑ": 0.62, "hole_masses_by_direction_mₑ": {"in the ab plane": 0.44, "along c": 3.5}, "hole_density_of_states_mass_mₑ": 1.3, "effective_density_of_valence_states_at_300_K_per_cm3": 3.9e+19, "valence_top_at": "Γ", "distance_to_the_next_valence_band_eV": 0.0}, "ground_state": {"method": "r²SCAN+rVV10", "program": "dft", "energy_above_hull_meV_per_atom": 16, "magnetic_order": "none"}, "notes_on_the_results": {"notes": ["Two bands meet at the valence top, to within 5 meV."]}, "run_times": {"this_property": ["r²SCAN+rVV10 single point with band energies, 6 runs (4 atoms, 108 k-points): from 9 s (bands at 58 k-points) to 30 s (bands at 320 k-points) on 4 vCPUs (Intel Xeon), summing to 1.9 min.", "BoltzTraP2, band interpolation and Boltzmann transport (4 atoms, 4 bands, 741 irreducible k-points): 31 s on 4 vCPUs (AMD EPYC).", "Together these used 9.9 vCPU-minutes."]}}